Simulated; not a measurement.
{"formula": "V4SnGeN2", "space_group": "P-6m2", "property": "magnetic ground state among collinear orders", "method": {"name": "r²SCAN", "program": "dft", "known_error": "On metals of V to Ni other than oxides and halides in our tests, it told rightly whether a magnet has a net moment or is an antiferromagnet in 82 of 96, made strong magnets' net moments 14% too large on average, and gave moments to 13 of 22 that have no magnetic order. Its competing phases and elements may have used any of our builds. Put on one zero, their energies agreed within 0.13 meV per atom in nine of ten, but about one magnetic run in fifty ended in another state."}, "notes": ["The moments are spins alone, and a site's is that within a sphere whose radius is about 0.4 of its atom's shortest bond.", "A label such as V1 counts that element's sites, in the structure's order.", "The values with spin–orbit coupling rest on a further run, with no atom moved and the spins started along c. All the others leave it out.", "The polarisation is averaged over about 0.1 eV.", "Moments that are too large can reverse the polarisation's sign, as they do in iron.", "In our tests r²SCAN made most magnetic metals' net moments too large, a few by over half. A weak moment can be several times too large, and even a large one may not be real."], "caution": "Some of these results are doubtful; see the notes after them.", "structure": {"cell": {"a": 3.071, "c": 12.547}, "sites": [["V", "2g", 0, 0, 0.3404], ["V", "2h", "1/3", "2/3", 0.1803], ["Sn", "1a", 0, 0, 0], ["Ge", "1d", "1/3", "2/3", 0.5], ["N", "2i", "2/3", "1/3", 0.2595]], "relaxed_in": "r²SCAN", "starting_structure": "a calculated one from the Open Quantum Materials Database"}, "values": {"magnetic_order": "ferrimagnetic", "kind_of_order_is_decided_in_this_method": true, "net_moment_μB_per_formula_unit": 0.48, "magnetisation_T": 0.054, "site_moments_μB": {"V1": -1.07, "V2": 1.23, "Sn": -0.05, "Ge": 0.06}, "spin_polarisation_at_fermi_level_percent": 9, "with_spin_orbit": {"sizes_of_spin_moments_μB": {"V": {"from": 1.09, "to": 1.21}}, "net_spin_moment_μB_per_formula_unit": 0.37}, "without_it_on_the_same_k_points": {"sizes_of_spin_moments_μB": {"V": {"from": 1.09, "to": 1.21}}, "net_spin_moment_μB_per_formula_unit": 0.37}, "list_of_orders": [{"order": "the ground state's order (spins opposed in all of the V1–V2 pairs at 2.68 Å, none of the V1–V1 pairs at 4.01 Å, all of the V1–V2 pairs at 4.08 Å and none of the V2–V2 pairs at 4.52 Å)", "energy_meV_per_magnetic_atom": 0}, {"order": "spins opposed in all of the V1–V2 pairs at 2.68 Å, all of the V1–V1 pairs at 4.01 Å, all of the V1–V2 pairs at 4.08 Å and none of the V2–V2 pairs at 4.52 Å", "energy_meV_per_magnetic_atom": 21}, {"order": "spins opposed in all of the V1–V2 pairs at 2.68 Å, none of the V1–V1 pairs at 4.01 Å, all of the V1–V2 pairs at 4.08 Å and all of the V2–V2 pairs at 4.52 Å", "energy_meV_per_magnetic_atom": 25}]}, "ground_state": {"method": "r²SCAN", "program": "dft", "energy_above_hull_meV_per_atom": 105}, "notes_on_the_results": {"notes": ["By their coarse meshes of k-points, the list's energies can be several meV off.", "Spins are opposed in all of the V1–V2 pairs at 2.68 Å and in none of the V1–V1 pairs at 3.07 Å. The pairs that N bridges at over 140° are V–N–V at 4.08 Å (179°), all opposed.", "This is the lowest state found from 15 collinear starts. The list's distances and energies, per V, are from rougher runs with fewer k-points, on the structure relaxed from parallel spins. Some spins of a parallel start turned over by themselves, so there is no relaxed parallel state to compare with. The list leaves out further states, from +46 up."]}}